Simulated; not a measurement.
{"title": "A matched pair for the selective deposition of Ru: Ru(EtCp)₂, with no inhibitor, on Ru(0001) and on H-terminated SiC", "precursor": "Ru(EtCp)₂ [bis(ethylcyclopentadienyl)ruthenium]", "co-reactant": "H₂ [hydrogen]", "series": ["Selective deposition: each precursor, with no inhibitor, on two surfaces. The first is bare Ru(0001), and the second is 4H-SiC(0001), with one H on each top Si atom", "Selective deposition: Ru(EtCp)₂ [bis(ethylcyclopentadienyl)ruthenium], with no inhibitor, on two surfaces. The first is bare Ru(0001), and the second is each member in turn"], "method": "Plane-wave PAW DFT, on periodic slabs. Learned potentials quenched any glass and proposed the poses and paths, and r²SCAN+rVV10 refined the lowest, so it gives the structures, bond lengths and charges. The other functionals' energies are single points on those structures, with hybrids only where the slab has a gap. A lower pose or path may exist, and only a few sorts of first reaction were searched.", "known_errors": "Such calculations failed our test of whether they predict a measured selectivity. A kinetic rule, which we fixed beforehand, turned their energies into a call of growth on one surface, on the other, or with no selectivity. It was right for 22 of 50 published cases (44%), where always saying “no selectivity” is right for 25. Of the 25 selective cases it got 6 and had 3 backwards, and it called 9 of the other 25 selective. Where all the functionals agreed it was right for 19 of 38. On 24 further cases it got 11, as does that same guess. This tests the slabs, the energies and that rule together, and says nothing of any one energy's accuracy. The simpler comparisons of rates that are given here weren't tested themselves, and neither they nor the methods' agreement should be read as a forecast of whether or where a film grows. Each surface is one small, ideal patch, which is taken to stay as it is. A rate is that of the most reactive site that was found, however scarce, so a face with few such sites can seem as reactive as one with many. Steps, grain boundaries, dirt, later reactions, the precursor's decomposition in the gas and the growth of nuclei are left out, so a ratio of first steps' rates isn't a film's selectivity. This method's transition states missed our check against measurements: r²SCAN+rVV10 put 18 of 19, mostly of small molecules on silicon and metals, lower against the gas than experiments do, and was off by 0.38 eV on average (76% of their mean size, or 3.7 decades in a rate at 250 °C), and rev-vdW-DF2 by 0.30 eV (59%). A second check judged r²SCAN+rVV10's mean errors by pass marks that we fixed beforehand. Its measurements are mostly of small molecules, and its desorptions mostly of weakly bound ones, near 200 K. The 55 free-energy barriers to desorption from metals were 22% off, mostly too high, which passes, but is no better than guessing one value for all (rev-vdW-DF2 was 30% off, mostly too low, and misses). Without Au and Ag r²SCAN+rVV10's error is 32%, which would miss. The 31 on bare oxides and graphite were 18% off, which passes (rev-vdW-DF2 was 29% off, and misses). The 20 prefactors of desorption were 1.5 decades off, mostly too high, which only just passes, but is no better than guessing one value for all. The 16 free-energy barriers to a first reaction on metals were 26% off, mostly too low, which misses (rev-vdW-DF2 was 26% off, mostly too low, and misses). The 14 free-energy barriers to a layer's decomposition on metals were 51% off, mostly too high, which misses, and is no better than guessing one value for all (rev-vdW-DF2 was 50% off, and misses). The worst was four times too high, in a perfect layer that left its fragments no free site, and 3 more layers gave no value. The 10 chances that a precursor reacts at a collision were 4.2 decades off, too high in 8, which misses, and is no better than guessing one value for all (rev-vdW-DF2 was 4.0 decades off, too high in 8, and misses). About half of those references are our estimates from the dose that saturates a face, whereas the calculation is for its best site. The 12 chances that H₂ or CH₄ reacts at a collision with a metal were 1.6 decades off, too high in 12, which passes (rev-vdW-DF2 was 1.0 decades off, too high in 10, and passes). The 43 full layers' densities were 27% off, which misses. On metals the outcome was right for 42 of 43 molecules that react on heating, and 18 of 27 that leave whole, which misses. Another 5 of its slowest cases hadn't ended. No rate was checked for a precursor of Mo, Ru or Hf, on a native oxide, or for any precursor on a layer.", "definitions": "Energies are electronic ones, in eV, with no zero-point term. A binding energy, a top and a reaction energy count from the surface and the molecule apart, and are negative where they lie lower. A reaction's top is its highest saddle, or what stands in for one, and its products may lie higher still. Its barrier is that top above the whole molecule's bound state, as it's given. No barrier was searched between that state and the gas or a path's start, so the desorption barrier is taken as the binding's size. A reaction's values are those of the site where its path was followed, and its product may lie lower at another. A table of the fastest reaction's rates takes each method's own fastest at each temperature. A star marks what is bound to the surface, and ·H a molecule or ligand that has taken up a hydrogen.", "rates": {"about": "Rates are by transition-state theory, from each named method's energies on r²SCAN+rVV10's structures, with a value for each temperature. The spread is the range of the methods' logarithms. rev-vdW-DF2 and optB88-vdW are close kin, so their agreement shows little. Gases are ideal, with their translation, rigid rotation, symmetry number and spin. Calculated vibrations are r²SCAN+rVV10's harmonic ones, of the whole molecule and of the surface's light atoms that it engages. A small imaginary one counts as real, and any under 50 cm⁻¹ is raised to that. Estimated vibrations come from a rule of ours, which turns a gas's rigid motions into soft vibrations and is fitted to calculated ones, so their prefactors are only typical ones. On 919 calculated states, most of them outside that fit, it misses the free energy's thermal part by 12% on average (about 13-fold in a rate at 280 °C), and by far more with bulky ligands, so it's shifted to match a like calculated state where there is one. Every site is taken to cover 0.2 nm², to match the calculated one, to ignore its neighbours and to trap each molecule that strikes it while it's empty. Desorption follows from that by detailed balance. “At once” marks a constant over kT/h, about 10¹³ s⁻¹, where this theory fails and no spread is given. A reaction's rate is how fast an unreacted site is converted for good, if that were its only reaction. A product can fall back until its by-product leaves, or until a further step uses it up, which is assumed to take a second. Only the time that a site spends unreacted is counted, so a rate can exceed that step's. An H atom that splits off an arriving molecule on a metal is assumed not to return. The rate includes the wait for a molecule, so it can't exceed the collisions, and methods that all reach that limit may still differ on the barrier. Tunnelling, other conformers and a weakly bound molecule's free gliding are left out, so the spread isn't the whole error. These are single steps on an ideal face, and not rates of growth.", "celsius": [150, 250, 350], "pressures_Pa": {"precursor": 10, "co-reactant": 100}}, "surfaces": {"Ru(0001)": {"is": "bare Ru(0001)", "work_function_eV": {"r²SCAN+rVV10": 5.15}}, "H-terminated SiC": {"is": "4H-SiC(0001), with one H on each top Si atom", "note": "It ends on a hexagonally stacked bilayer, which is one of this polytype's two sorts of terrace.", "slab's_band_edges_from_the_vacuum_eV": {"r²SCAN+rVV10": {"highest_filled": -6.14, "lowest_empty": -3.3}, "HSE06-D3(BJ)": {"highest_filled": -6.51, "lowest_empty": -3.08}}}}, "precursor_on_the_clean_surfaces": {"Ru(0001)": {"cell": "1.01 nm², 64 atoms before the gas, 3×3 k-points and 510 eV", "doubts": ["Some of these results are doubtful; see the notes after them."], "whole_molecule": {"held_by": "3 bonds between its Ru and the face's Ru and 5 bonds between its C and the face's Ru", "shortest_distances_Å": {"its Ru to the face's Ru": 2.56, "its C to the face's Ru": 2.14}, "its_most_stretched_bond": "Ru–C, by 114%", "bader_charge_of_the_bound_molecule_e": -0.38, "binding_energy_eV": {"r²SCAN+rVV10": -3.15, "rev-vdW-DF2": -2.7, "optB88-vdW": -2.62, "spread": "0.53 eV (17%)"}, "vibrations": "calculated", "desorption": {"log10_prefactor_per_second_at_250_C": 18.1, "log10_rate_constant_per_second": {"r²SCAN+rVV10": [-20.3, -13.0, -8.0], "rev-vdW-DF2": [-15.0, -8.6, -4.3], "optB88-vdW": [-14.0, -7.9, -3.7], "spread": [6.3, 5.1, 4.3]}}}, "fastest_reaction_by_r²SCAN+rVV10_at_250_C": {"equation": "Ru(EtCp)₂ → C₁₄H₁₇Ru* + H*, by C–H scission", "doubts": ["Its top is the highest structure on the lowest way through all that DFT's search calculated, and may be no true saddle.", "Some of these results are doubtful; see the notes after them."], "sort": "scission of one of its C–H bonds", "lengths_at_its_top_Å": {"C–H, parting": 1.44}, "bader_charge_of_the_gas's_atoms_at_its_end_e": -0.59, "barrier_eV": {"r²SCAN+rVV10": 0.21, "rev-vdW-DF2": 0.18, "optB88-vdW": 0.22, "spread": "0.04 eV (19%)"}, "reaction_energy_eV": {"r²SCAN+rVV10": -3.94, "rev-vdW-DF2": -3.44, "optB88-vdW": -3.31, "spread": "0.63 eV (16%)"}, "vibrations": "calculated", "log10_prefactor_per_second_at_250_C": 13.0, "notes_on_the_results": {"doubts": ["An approximate top stands in for its transition state, so its rate is rough.", "On its path the molecule comes near its periodic image, so the values include that contact."]}}, "log10_rate_of_the_fastest_reaction_per_site_per_second": {"r²SCAN+rVV10": [4.2, 4.1, 4.1], "rev-vdW-DF2": [4.2, 4.1, 4.1], "optB88-vdW": [4.2, 4.1, 4.1], "spread": [0.0, 0.0, 0.0]}, "other_reactions": [{"equation": "Ru(EtCp)₂ → Ru(EtCp)* + EtCp*", "no_result": "DFT followed it, but its top, its product or its rate was unsound, so its values are left out. As calculated it wasn't clearly faster than those that are given, though it might be."}], "notes_on_the_results": {"doubts": ["The bound molecule comes within 2.3 Å of its periodic image, so its energy includes that contact.", "The bound molecule has a bond far longer than in the gas (Ru–C, by 114%), so it's only loosely called whole. Its binding, and the barriers that count from it, are those of a molecule that has already opened or partly come apart."]}}, "H-terminated SiC": {"cell": "0.98 nm², 120 atoms before the gas, 1×1 k-points and 510 eV", "doubts": ["Some of these results are doubtful; see the notes after them."], "whole_molecule": {"held_by": "no bond or hydrogen bond, going by distances", "shortest_distances_Å": {"its H to the face's H": 2.26}, "bader_charge_of_the_bound_molecule_e": -0.02, "binding_energy_eV": {"r²SCAN+rVV10": -0.61, "rev-vdW-DF2": -0.63, "optB88-vdW": -0.88, "HSE06-D3(BJ)": -0.83, "ωB97M-V": -0.77, "spread": "0.27 eV (44%)"}, "vibrations": "calculated", "desorption": {"log10_prefactor_per_second_at_250_C": 16.8, "log10_rate_constant_per_second": {"r²SCAN+rVV10": [10.7, 11.9, 12.7], "rev-vdW-DF2": [10.5, 11.8, 12.6], "optB88-vdW": [7.5, 9.3, 10.5], "HSE06-D3(BJ)": [8.2, 9.8, 10.9], "ωB97M-V": [8.8, 10.4, 11.4], "spread": [3.2, 2.6, 2.2]}}}, "fastest_reaction_by_r²SCAN+rVV10_at_250_C": {"equation": "Si–H* + Ru(EtCp)₂ → Si–Ru(EtCp)* + EtCpH", "doubts": ["Some of these results are doubtful; see the notes after them."], "sort": "exchange of its EtCp with the face's Si–H", "lengths_at_its_top_Å": {"Si–H, parting": 3.46, "H–C, forming": 1.12, "Ru–Si, forming": 2.66}, "barrier_eV": {"r²SCAN+rVV10": 3.37, "rev-vdW-DF2": 3.28, "optB88-vdW": 3.22, "HSE06-D3(BJ)": 3.53, "spread": "0.31 eV (9%)"}, "reaction_energy_with_the_by_product_in_the_gas_eV": {"r²SCAN+rVV10": 1.59, "rev-vdW-DF2": 1.48, "optB88-vdW": 1.43, "HSE06-D3(BJ)": 1.34, "spread": "0.25 eV (16%)"}, "vibrations": "calculated", "log10_prefactor_per_second_at_250_C": 12.6, "notes_on_the_results": {"doubts": ["Another proposed path, which might be lower, came to nothing in DFT.", "One of its bonds parts where no saddle was located, so its saddle is that of another stage.", "Its saddle is very loose, or another motion's."]}}, "log10_rate_of_the_fastest_reaction_per_site_per_second": {"r²SCAN+rVV10": [-34.3, -27.8, -23.4], "rev-vdW-DF2": [-33.1, -26.8, -22.6], "optB88-vdW": [-29.3, -23.8, -20.0], "HSE06-D3(BJ)": [-33.6, -27.3, -22.9], "spread": [5.0, 4.0, 3.4]}, "notes_on_the_results": {"doubts": ["The bound molecule comes within 2.7 Å of its periodic image, so its energy includes that contact."]}}}, "co_reactant_on_the_clean_surface": {"Ru(0001)": {"cell": "1.01 nm², 64 atoms before the gas, 3×3 k-points and 510 eV", "doubts": ["Some of these results are doubtful; see the notes after them."], "whole_molecule": {"held_by": "2 bonds between its H and the face's Ru", "shortest_distances_Å": {"its H to the face's Ru": 1.7}, "its_most_stretched_bond": "H–H, by 28%", "bader_charge_of_the_bound_molecule_e": -0.07, "binding_energy_eV": {"r²SCAN+rVV10": -0.68, "rev-vdW-DF2": -0.51, "optB88-vdW": -0.43, "spread": "0.25 eV (37%)"}, "vibrations": "calculated", "desorption": {"log10_prefactor_per_second_at_250_C": 14.7, "log10_rate_constant_per_second": {"r²SCAN+rVV10": [7.1, 8.5, 9.5], "rev-vdW-DF2": [9.1, 10.2, 10.9], "optB88-vdW": [10.1, 11.0, 11.6], "spread": [3.0, 2.5, 2.1]}}}, "fastest_reaction_by_r²SCAN+rVV10_at_250_C": {"equation": "H₂ → H* + H*", "doubts": ["Some of these results are doubtful; see the notes after them."], "sort": "scission of its H–H bond", "lengths_at_its_top_Å": {"H–H, parting": 1.17}, "bader_charge_of_the_gas's_atoms_at_its_end_e": -0.56, "barrier_eV": {"r²SCAN+rVV10": 0.02, "rev-vdW-DF2": 0.03, "optB88-vdW": 0.04, "spread": "0.02 eV"}, "top_eV": {"r²SCAN+rVV10": -0.66, "rev-vdW-DF2": -0.48, "optB88-vdW": -0.38, "spread": "0.28 eV (42%)"}, "reaction_energy_eV": {"r²SCAN+rVV10": -1.38, "rev-vdW-DF2": -1.17, "optB88-vdW": -1.04, "spread": "0.34 eV (25%)"}, "vibrations": "calculated", "notes_on_the_results": {"doubts": ["By r²SCAN+rVV10 at 250 °C its H could return within a second, so its rate holds only if that H is carried off."]}}, "log10_rate_of_the_fastest_reaction_per_site_per_second": {"r²SCAN+rVV10": [6.3, 6.2, 6.2], "rev-vdW-DF2": [6.3, 6.2, 6.2], "optB88-vdW": [6.3, 6.2, 6.2], "spread": [0.0, 0.0, 0.0]}, "notes_on_the_results": {"doubts": ["The bound molecule has a bond far longer than in the gas (H–H, by 28%), so it's only loosely called whole."]}}}, "comparison": {"about": "These are calculated steps on ideal slabs, and no forecast of whether or where a film grows, even where the methods agree. A rule that we built on such steps called 22 of 50 published cases of selective deposition rightly (44%), where always saying “no selectivity” gets 25. What follows comes from the same states as the rates above. The precursor's uptake is how often an empty site gains it for at least a second. Where the bound molecule stays that long, every collision is assumed to count, less any that a calculated saddle before that state turns back. Otherwise it's the collisions times the chance of its likeliest reaction that leaves its central atom there. It has a range where a product can fall back or carry that atom off, or where the whole molecule, if it ignored its neighbours, would fill most sites but leaves within a second, as the further step that uses that state up takes a second or no time. Where r²SCAN+rVV10 has a by-product leave within that second, its calculated exit is the further step, and gives no range.", "log10_of_the_precursor's_uptake_on_Ru(0001)_over_that_on_H-terminated SiC": {"r²SCAN+rVV10": [38.4, 31.9, 27.5], "rev-vdW-DF2": [37.3, 31.0, 26.7], "optB88-vdW": [33.5, 27.9, 24.1], "spread": [4.9, 4.0, 3.4]}, "at_250_C": "By r²SCAN+rVV10, on Ru(0001) the precursor binds by 3.2 eV and stays, and is assumed to be taken up at every collision, which is an upper limit, as any barrier on its way in is left out. On Ru(0001) its bound state already has a bond far longer than in the gas, and so is partly reacted. On H-terminated SiC the precursor is taken up by reacting (Si–H* + Ru(EtCp)₂ → Si–Ru(EtCp)* + EtCpH), at under 10^-10 s⁻¹. On H-terminated SiC part of that reaction's way has no calculated top, so the rate may be too high. On H-terminated SiC that reaction may have an easier way than the one that is given, so the rate may be too low. Its calculated uptake is at least tenfold faster on Ru(0001) by all 3 methods."}}